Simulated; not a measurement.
{"series": "A free film of a compound in the phase tetragonal (P4₂/nmc) with (100) faces, 8 layers of cations thick, at its crystal's own lattice, with 4 × (H2O taken up) on each face of the cell", "what_changes": "the compound", "about": "These values are gathered from the members' own records, and the series may have further members that aren't given here. A pair of members is compared in the methods that have both. The methods disagree on it if two put it in opposite orders, each by more than any stated margin, and it's otherwise too close to tell if one is within that margin. Signs are counted likewise. A percentage is null where the mean size is within the margin. Agreement between methods doesn't show that they're right.", "quantities": [{"quantity": "the mean surface energy of its two faces, against free H2O at 0 K, in J/m²", "methods_and_checks": ["Single points, in VASP unless another code is named, on r²SCAN+rVV10 structures that the learned potential PET-MAD searched, at 0 K with static nuclei. One-shot HSE06 is HSE06's energy and levels on r²SCAN+rVV10's orbitals, without self-consistency. r²SCAN+rVV10's adsorption energies of water, with no vibrations, against 10 heats measured on oxides' powders: 39% off on average (our mark is 25%), and 10 are too large in size; the changes between them are 59% off (mark 50%), and 26 of 33 go the right way. This missed our marks. r²SCAN+rVV10's adsorption energies of water and ammonia, with no vibrations, against 6 from thermal desorption off single faces of TiO2 and MgO: 24% off on average (our mark is 25%), and 5 are too large in size; the changes between them are 40% off (mark 50%), and 6 of 6 go the right way. This met our marks. r²SCAN+rVV10's surface energies with water, against 7 measured on powders: 62% off on average (our mark is 25%), and 0 are too large in size; the changes between them are 92% off (mark 50%), and 13 of 17 go the right way. This missed our marks. A search with twice the effort, from another seed, found a lower form, by over 0.02 J/m², in 3 of 34 films with an ending or moved ions that keep their phase. The largest gain was 0.09 J/m², or 8% of their mean surface energy. The records give the forms so found, but a film with no such start may have missed as much."], "members": [{"member": "HfO2", "note": "A film that we count as having left this phase is 0.05 J/m² lower in r²SCAN+rVV10. Some of its molecules are on no cation, and its levels depend on how those are turned, so they aren't compared.", "r²SCAN+rVV10": -0.524, "r²SCAN": -0.547, "PBEsol": -0.602, "LDA": -0.955, "one-shot HSE06": -0.403}, {"member": "ZrO2", "note": "Some of its molecules are on no cation, and its levels depend on how those are turned, so they aren't compared.", "r²SCAN+rVV10": -0.483, "r²SCAN": -0.496, "PBEsol": -0.551, "LDA": -0.9, "one-shot HSE06": -0.362}, {"member": "Hf0.5Zr0.5O2", "note": "A film that we count as having left this phase is 0.04 J/m² lower in r²SCAN+rVV10. The bare film that its change counts from is only metastable, 0.30 J/m² over one that has left the phase, in r²SCAN+rVV10. Some of its molecules are on no cation, and its levels depend on how those are turned, so they aren't compared.", "r²SCAN+rVV10": -0.506, "r²SCAN": -0.524, "PBEsol": -0.579, "LDA": -0.934, "one-shot HSE06": -0.384}], "agreement": {"margin": 0.02, "all methods": {"on_each_member's_sign": {"agree": 3, "disagree": 0}, "on_each_pair's_order": {"agree": 2, "disagree": 0, "too_close_to_tell": 1}}, "r²SCAN against r²SCAN+rVV10": {"on_each_member's_sign": {"agree": 3, "disagree": 0}, "on_each_pair's_order": {"agree": 2, "disagree": 0, "too_close_to_tell": 1}, "mean_difference": -0.018, "mean_absolute_difference_as_percent_of_the_mean_size": 3.6, "mean_absolute_difference_in_changes_between_members_as_percent_of_their_mean_size": 24.4}, "PBEsol against r²SCAN+rVV10": {"on_each_member's_sign": {"agree": 3, "disagree": 0}, "on_each_pair's_order": {"agree": 2, "disagree": 0, "too_close_to_tell": 1}, "mean_difference": -0.073, "mean_absolute_difference_as_percent_of_the_mean_size": 14.5, "mean_absolute_difference_in_changes_between_members_as_percent_of_their_mean_size": 24.4}, "LDA against r²SCAN+rVV10": {"on_each_member's_sign": {"agree": 3, "disagree": 0}, "on_each_pair's_order": {"agree": 2, "disagree": 0, "too_close_to_tell": 1}, "mean_difference": -0.425, "mean_absolute_difference_as_percent_of_the_mean_size": 84.3, "mean_absolute_difference_in_changes_between_members_as_percent_of_their_mean_size": 34.1}, "one-shot HSE06 against r²SCAN+rVV10": {"on_each_member's_sign": {"agree": 3, "disagree": 0}, "on_each_pair's_order": {"agree": 2, "disagree": 0, "too_close_to_tell": 1}, "mean_difference": 0.121, "mean_absolute_difference_as_percent_of_the_mean_size": 24.1, "mean_absolute_difference_in_changes_between_members_as_percent_of_their_mean_size": 2.4}}}, {"quantity": "the film's energy over the compound's usual crystal, against free H2O at 0 K, in meV per cation", "methods_and_checks": ["Single points, in VASP unless another code is named, on r²SCAN+rVV10 structures that the learned potential PET-MAD searched, at 0 K with static nuclei. One-shot HSE06 is HSE06's energy and levels on r²SCAN+rVV10's orbitals, without self-consistency. r²SCAN+rVV10's adsorption energies of water, with no vibrations, against 10 heats measured on oxides' powders: 39% off on average (our mark is 25%), and 10 are too large in size; the changes between them are 59% off (mark 50%), and 26 of 33 go the right way. This missed our marks. r²SCAN+rVV10's adsorption energies of water and ammonia, with no vibrations, against 6 from thermal desorption off single faces of TiO2 and MgO: 24% off on average (our mark is 25%), and 5 are too large in size; the changes between them are 40% off (mark 50%), and 6 of 6 go the right way. This met our marks. r²SCAN+rVV10's surface energies with water, against 7 measured on powders: 62% off on average (our mark is 25%), and 0 are too large in size; the changes between them are 92% off (mark 50%), and 13 of 17 go the right way. This missed our marks. A search with twice the effort, from another seed, found a lower form, by over 0.02 J/m², in 3 of 34 films with an ending or moved ions that keep their phase. The largest gain was 0.09 J/m², or 8% of their mean surface energy. The records give the forms so found, but a film with no such start may have missed as much."], "members": [{"member": "HfO2", "note": "A film that we count as having left this phase is 0.05 J/m² lower in r²SCAN+rVV10. Some of its molecules are on no cation, and its levels depend on how those are turned, so they aren't compared.", "r²SCAN+rVV10": -22.6, "r²SCAN": -9.4, "PBEsol": -38.0, "LDA": -159.5, "one-shot HSE06": 39.9}, {"member": "ZrO2", "note": "Some of its molecules are on no cation, and its levels depend on how those are turned, so they aren't compared.", "r²SCAN+rVV10": -80.1, "r²SCAN": -65.1, "PBEsol": -82.2, "LDA": -208.0, "one-shot HSE06": -9.1}, {"member": "Hf0.5Zr0.5O2", "note": "A film that we count as having left this phase is 0.04 J/m² lower in r²SCAN+rVV10. The bare film that its change counts from is only metastable, 0.30 J/m² over one that has left the phase, in r²SCAN+rVV10. Some of its molecules are on no cation, and its levels depend on how those are turned, so they aren't compared.", "r²SCAN+rVV10": -51.9, "r²SCAN": -37.8, "PBEsol": -61.0, "LDA": -185.9, "one-shot HSE06": 14.4}], "agreement": {"margin": 3.0, "all methods": {"on_each_member's_sign": {"agree": 1, "disagree": 2}, "on_each_pair's_order": {"agree": 3, "disagree": 0}}, "r²SCAN against r²SCAN+rVV10": {"on_each_member's_sign": {"agree": 3, "disagree": 0}, "on_each_pair's_order": {"agree": 3, "disagree": 0}, "mean_difference": 14.1, "mean_absolute_difference_as_percent_of_the_mean_size": 27.4, "mean_absolute_difference_in_changes_between_members_as_percent_of_their_mean_size": 3.1}, "PBEsol against r²SCAN+rVV10": {"on_each_member's_sign": {"agree": 3, "disagree": 0}, "on_each_pair's_order": {"agree": 3, "disagree": 0}, "mean_difference": -8.87, "mean_absolute_difference_as_percent_of_the_mean_size": 17.2, "mean_absolute_difference_in_changes_between_members_as_percent_of_their_mean_size": 23.1}, "LDA against r²SCAN+rVV10": {"on_each_member's_sign": {"agree": 3, "disagree": 0}, "on_each_pair's_order": {"agree": 3, "disagree": 0}, "mean_difference": -133.0, "mean_absolute_difference_as_percent_of_the_mean_size": 258.0, "mean_absolute_difference_in_changes_between_members_as_percent_of_their_mean_size": 15.7}, "one-shot HSE06 against r²SCAN+rVV10": {"on_each_member's_sign": {"agree": 1, "disagree": 2}, "on_each_pair's_order": {"agree": 3, "disagree": 0}, "mean_difference": 66.6, "mean_absolute_difference_as_percent_of_the_mean_size": 129.2, "mean_absolute_difference_in_changes_between_members_as_percent_of_their_mean_size": 14.8}}}, {"quantity": "the mean surface stress, in N/m", "methods_and_checks": ["Single points, in VASP unless another code is named, on r²SCAN+rVV10 structures that the learned potential PET-MAD searched, at 0 K with static nuclei. One-shot HSE06 is HSE06's energy and levels on r²SCAN+rVV10's orbitals, without self-consistency. It hasn't been checked against measurements. A search with twice the effort, from another seed, found a lower form, by over 0.02 J/m², in 3 of 34 films with an ending or moved ions that keep their phase. The largest gain was 0.09 J/m², or 8% of their mean surface energy. The records give the forms so found, but a film with no such start may have missed as much."], "members": [{"member": "HfO2", "note": "A film that we count as having left this phase is 0.05 J/m² lower in r²SCAN+rVV10. Some of its molecules are on no cation, and its levels depend on how those are turned, so they aren't compared.", "r²SCAN+rVV10": 1.84}, {"member": "ZrO2", "note": "Some of its molecules are on no cation, and its levels depend on how those are turned, so they aren't compared.", "r²SCAN+rVV10": 0.92}, {"member": "Hf0.5Zr0.5O2", "note": "A film that we count as having left this phase is 0.04 J/m² lower in r²SCAN+rVV10. The bare film that its change counts from is only metastable, 0.30 J/m² over one that has left the phase, in r²SCAN+rVV10. Some of its molecules are on no cation, and its levels depend on how those are turned, so they aren't compared.", "r²SCAN+rVV10": 0.93}]}]}